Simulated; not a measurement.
{"formula": "CdInPS", "space_group": "R3m", "property": "point defect", "of": {"defect": "Cd vacancy"}, "method": {"name": "HSE06 supercell at one k-point, with the atoms held where r²SCAN+rVV10 left them after a search in PBEsol, and corrected for its size", "program": "VASP 6.6.1, with our DFT code for the band gap and the permittivities, and pydefect 0.10.1 for the correction", "known_error": "This sort of defect wasn't checked systematically, but donors' levels deeper than 0.1 eV were 0.3 eV from measured ones on average, and anion vacancies' 0.5 eV; it binds localised holes less deeply than our study in r²SCAN, by up to 2 eV in the widest gaps."}, "notes": ["Charges from +2 to −2 were calculated, in a supercell of 48 atoms whose images lie 11.0 Å apart. There, at one mean-value k-point, away from Γ, VASP relaxed 23 defect structures with PBEsol, and then, with r²SCAN+rVV10, the best at each charge that the defect held. A relaxation stops, often at its first step in the second functional, once it is predicted to gain under 4 meV more in the first or 8 meV in the second, and that gain is counted. One that runs out of steps may have up to 50 meV left. The size correction (after Kumagai and Oba) uses a static permittivity of 10.6 to 10.8 by axis.", "The remaining notes are on the crystal's structure and ground state.", "The gap in r²SCAN+rVV10 is typically 20 to 30% too narrow, by our tests."], "caution": "Some of these results are doubtful; see the notes after them.", "structure": {"cell": {"a": 4.148, "c": 20.371}, "sites": [["Cd", "3a", 0, 0, 0], ["In", "3a", 0, 0, 0.4966], ["P", "3a", 0, 0, 0.1242], ["S", "3a", 0, 0, 0.6208]], "relaxed_in": "r²SCAN+rVV10", "starting_structure": "a calculated one, made by putting other elements into a structure from the Materials Project or the Crystallography Open Database and relaxing it with the learned potential PET-OMat"}, "values": {"host_band_gap_eV": 1.58, "stable_charges": [2, -1, -2], "further_charges_may_be_stable": true, "transition_levels": [{"charges": "+2/-1", "above_valence_band_eV": null, "below_conduction_band_eV": null}, {"charges": "-1/-2", "above_valence_band_eV": 0.88, "below_conduction_band_eV": 0.7}]}, "ground_state": {"method": "r²SCAN+rVV10", "program": "our DFT code", "energy_above_hull_meV_per_atom": 12, "magnetic_order": "none"}, "notes_on_the_results": {"notes": ["VASP then ran HSE06 on five of the defect's structures and on the perfect cell, with the atoms held. Those are the states that were stable in r²SCAN or might become so. The valence-band top is the perfect cell's highest level, moved by r²SCAN's step from its k-point to the true top, and the gap of 1.6 eV is HSE06's by our DFT code.", "A hybrid can put a charge's structures and spins in another order than r²SCAN+rVV10 does, and tends to favour bonds between anions. So any other one that r²SCAN+rVV10 had relaxed was to be repeated too, if by r²SCAN+rVV10's differences of energy it would come within 0.2 eV of being stable in HSE06, within 0.5 eV at a charge that HSE06 hadn't yet run, or within 0.8 eV where it has more such bonds than r²SCAN+rVV10's choice. That added one run, at a charge of +1, but that changes none of the stable states. One further state at a charge of +1 was left out, since r²SCAN+rVV10 holds its carriers only loosely. It may be stable all the same.", "As the Fermi level rises through the gap, the defect's charge goes from +2 to −1, then −2. (−1/−2) lies 0.88 eV above the valence-band top and 0.70 eV below the conduction-band bottom.", "At a charge of −2, its nearest P (at first 2.53 Å away) moves about 0.35 Å inwards, and its 3 nearest S (at first 2.57 Å away) move about 0.15 Å inwards. At a charge of −1, with one unpaired electron and 75% of the atoms' spin on one P, its nearest P (at first 2.53 Å away) moves about 0.2 Å outwards, and its 3 nearest S (at first 2.57 Å away) move about 0.2 Å inwards. At a charge of +2, one P atom nearby moves 2.7 Å, into the empty site, and then has 3 S at 2.18 Å.", "With self-interaction taken out, the study in r²SCAN traps a hole 0.98 eV from the valence-band top, at a charge of −1. Methods can differ by half an eV or more on such a carrier, even on one structure.", "At a charge of 0 or above, the vacancy's holes can bond the anions around it in many ways. So further starting structures brought those anions together, or moved one towards the empty site. The most promising new structures, if any, were also relaxed in r²SCAN+rVV10, and count where it finds them clearly lower. A still lower one isn't ruled out. That near the valence-band top, and at so high a charge, (+2/−1) may not lie in the gap at all, given the error of the correction for the cell's size.", "At a charge of +2 it has in effect become P on Cd's site beside a vacancy of P. No barrier to that change was calculated, so a plain vacancy may persist, with other levels. Only the nearest neighbours are listed, so longer bonds may be left out.", "Separate calculations, on this crystal or similar ones, suggest that, at a charge of +2, the vacancy may have a lower structure than this search found. So the values that this is estimated to change most aren't given, and others may be off by some tenths of an eV. The other values and notes are for the structures that were found, which may persist behind a barrier that wasn't calculated."]}, "run_times": {"this_property": ["Our DFT code, r²SCAN single point, 2 runs (4 atoms): 5 s (108 k-points) and 9 s (392 k-points) on 4 vCPUs (AMD EPYC).", "Our DFT code, r²SCAN single point with band energies, 2 runs (4 atoms, 108 k-points): 5 s (bands at 3 k-points) and 8 s (bands at 68 k-points) on 4 vCPUs (AMD EPYC).", "Our DFT code, HSE06 single point (4 atoms, 196 k-points): 12 s on 16 vCPUs (AMD EPYC).", "Our DFT code, r²SCAN single point with band energies (4 atoms, 196 k-points, bands at 4 k-points): 5 s on 4 vCPUs (AMD EPYC 9R45).", "Our DFT code, r²SCAN DFPT Γ-point phonons, permittivity and Born charges with their ground state (4 atoms, 256 k-points, 864-point k-mesh for the density and further k-points of its own for the field's response): 62 s on 4 vCPUs (Intel Xeon 6975P-C).", "pydefect, finite-size charge corrections, 34 runs: 2 to 4 s each on 4 vCPUs (AMD EPYC), summing to 1.7 min.", "Its runs, timed or not, include those on the perfect crystal, and the semilocal search for the defect's structures."]}}